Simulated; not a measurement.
{"series": "Guests put into the same voids of amorphous Ti₃₅Al₁₅N₅₀, in which only the guest changes", "guest": "P", "host": "amorphous Ti₃₅Al₁₅N₅₀", "what": "One extra P atom, put in turn into each cell's roomiest void and the roomiest that lies 4.5 Å or more from that, and the lowest way that was found out of the place in which it comes to rest. That can be the site of a host atom, which it has pushed away. These are single hops, often uphill or with neighbours moving too, and not a path across the film.", "method": "Plane-wave PAW DFT in our DFT code, in neutral cells at the host's own lattice, with a Gaussian smearing of 0.1 eV and no vibrational terms. r²SCAN relaxed the atoms to about 0.025 eV/Å, and ran climbing-image elastic bands to 0.06, at the one k-point (¼, ¼, ¼) and without the program's default test that a top has only one unstable direction. Its energies are single points with a search for lower electronic states, on a shifted 2×2×2 mesh, with a smooth cutoff centred on 510 eV, and are extrapolated to no smearing. PBEsol and RPBE have the same structures, scaled to the host's volume in that functional, with no relaxation or search of their own, so a very low barrier can come out negative. They start from r²SCAN's state, or for a foreign guest from V to Ni afresh, with a moment on it.", "search": "The learned potential PET-MAD-S 1.6 let the guest fall, up to six times, to any lower state that it found within 2 Å or behind a barrier under 0.3 eV. It then pulled it in up to 16 directions until it rested in a well 2 Å or more away, and relaxed up to six of those paths. r²SCAN ran up to four of the lowest. From r²SCAN's start, another learned potential then made bands to up to 32 points around the guest, and r²SCAN ran up to three of the lowest. Where r²SCAN met a lower start, both searches proposed again from there, for up to six rounds in all. r²SCAN's lowest band from the last start that moves the guest 1.8 Å or more is given, with any that ends in a well preferred.", "definitions": "The solution energy is the cell's with the guest, less the host's and that of an atom of the guest's element. Where the host relaxed to a lower state once the guest was taken out, that state is the reference (host_settled_by_eV). The barrier is the path's top over its start, and the top over the element is the sum of those two. Any settling of the glass along the path counts in its top and end. Where the guest's resting place includes the chief moves of a still lower state, which the same cell reached once a guest was taken out in another run, that one is the reference (host_settled_in_another_run_by_eV). An element's reference is its crystal, relaxed in each functional: black P, which swells by over 30% in RPBE. A rate is (kT/h) exp(−barrier/kT), with that prefactor assumed, for a guest that is already at the start. It ignores the hop back, and so is no rate of diffusion. Neighbours lie within 0.45 Å of the sum of the two covalent radii. Charges and volumes are Bader's, and are null where the program warned of unstable basins at or beside the guest, and for Be, whose charges proved erratic. Moments are Hirshfeld's, and in a host that is otherwise no magnet a small one on the cell alone may be an artefact. atoms_near lists those within 3.6 Å of the guest, by their x, y and z from it in Å. band is at the one k-point, and gives each image's distance of the guest from its start in Å, and its energy in eV. Of the other bands, an unfinished one was usually stopped as too high, so its top is no saddle, and one to no well ends under 0.05 eV below its top. band's_warnings are the program's own codes. estimated_change_at_a_relaxed_volume_eV comes from the pressures and the bulk modulus, and isn't included in any value.", "lab_check": "This missed its check. It rests on three loose measurements of Cu's activation energy, with a mark of 25% on average. The last probably includes the energy of solution, and our mean top over the element is 58% under it. We found no value that we could use for amorphous Ta–N, Ta–Si–N, Ti–Si–N, W–N or a carbide. In 32 scored cases in metallic glasses the same barrier was on average 53% off, and too low in all. So these single hops' barriers and rates shouldn't be taken for those of long-range diffusion. No solution energy was checked.", "known_errors": "Sites differ, so in nitrides and carbides a case's mean solution energy has a standard error of about 0.24 eV (34% of its typical size), and its mean barrier one of 0.23 eV (18%). In other hosts those are 0.16 eV (26%) and 0.18 eV (16%). A missed path leaves a barrier too high, and a missed site leaves a solution energy too high and usually its barrier too low. A settling of the glass that no run exposed counts as binding, and leaves a solution energy too low. The later rounds of the search lowered the first round's top by over 0.1 eV in 161 of 791 voids. In 5% of hops the motion across the top is chiefly the host's, so the barrier of the guest's own step may differ. In 15 cases, a search twice as hard from another seed moved 90 solution energies by a mean of 0.24 eV (31% of their mean size): 22 down and 14 up by over 0.1 eV, and at worst by 2.0. It moved 88 barriers by a mean of 0.29 eV (22% of their mean size): 22 down and 24 up by over 0.1 eV, and at worst by 2.5. It moved those 15 cases' mean barriers by a mean of 0.16 eV (12% of their mean size). Going from the one k-point to the mesh moved 1309 barriers of voids and vacancies by a mean of 0.05 eV (5% of their mean size), and a 3×3×3 mesh then moved 16 voids' barriers by a mean of 0.02 eV (1% of their mean size). VASP's r²SCAN, on the same structures, differed from 23 barriers by a mean of 0.005 eV (0.5% of their mean size). The test of a top's order left 13 voids' barriers unchanged, 12 of them in metallic glasses. Three more, in trial cells of nitrides, gave no comparison, as the repeat found a lower start. No larger cell was tried.", "the_host": {"cells": "3 periodic cells with no surface, chosen from four or five for a low energy and no strong Bragg peak, though so small a cell can be partly ordered or demixed. Learned potentials quenched them from the melt (NEP89, under 1 GPa, at about 400 K/ps; PET-MAD-S 1.6 at about 200 K/ps), with springs to keep hot anions from pairing. The learned PET-MAD-S 1.6 annealed each briefly and kept whichever of 430 or more local disturbances, swaps of unlike atoms among them, lowered it, and r²SCAN relaxed it to about zero stress. Such a glass can still settle further, and a deposited film can be more porous, less pure or crystalline.", "atoms_in_a_cell": {"Al": 18, "N": 60, "Ti": 42}, "in_r²SCAN_without_spin": {"density_g_cm3": 4.16, "one_cell's_rough_bulk_modulus_GPa": 170, "states_at_the_Fermi_level_per_eV_and_atom": 0.29, "mean_Bader_charges_e": {"Al": 2.34, "N": -1.94, "Ti": 1.77}}}, "over_the_voids": {"solution_energy_eV": {"count": 6, "mean": {"r²SCAN": -0.06, "PBEsol": -0.06, "RPBE": 0.13}, "r²SCAN's_range": [-1.65, 1.95], "r²SCAN's_standard_error": 0.52, "methods'_agreement_beyond_0.05_eV": {"on_each_member's_sign": {"agree": 4, "disagree": 1, "too_close_to_tell": 1}, "on_each_pair's_order": {"agree": 14, "disagree": 0, "too_close_to_tell": 1}}}, "barrier_eV": {"count": 6, "mean": {"r²SCAN": 1.55, "PBEsol": 1.25, "RPBE": 1.37}, "r²SCAN's_range": [0.62, 2.86], "r²SCAN's_standard_error": 0.32, "methods'_agreement_beyond_0.05_eV": {"on_each_member's_sign": {"agree": 6, "disagree": 0}, "on_each_pair's_order": {"agree": 14, "disagree": 1}}}, "top_over_the_element_eV": {"count": 6, "mean": {"r²SCAN": 1.49, "PBEsol": 1.19}, "r²SCAN's_range": [0.2, 2.91], "r²SCAN's_standard_error": 0.42, "methods'_agreement_beyond_0.05_eV": {"on_each_member's_sign": {"agree": 5, "disagree": 1}, "on_each_pair's_order": {"agree": 14, "disagree": 0, "too_close_to_tell": 1}}}}, "voids": [{"cell": 1, "solution_energy_eV": {"r²SCAN": 0.03, "PBEsol": 0.04, "RPBE": 0.07}, "barrier_eV": {"r²SCAN": 1.98, "PBEsol": 1.32, "RPBE": 2.02}, "top_over_the_element_eV": {"r²SCAN": 2.01, "PBEsol": 1.36, "RPBE": 2.09}, "end_over_start_eV": {"r²SCAN": 1.58, "PBEsol": 1.04, "RPBE": 1.62}, "log10_of_the_hop's_rate_per_s": {"100 °C": {"r²SCAN": -13.8, "PBEsol": -5.0, "RPBE": -14.3, "spread": 9.3}, "400 °C": {"r²SCAN": -1.6, "PBEsol": 3.2, "RPBE": -1.9, "spread": 5.1}}, "host_settled_in_another_run_by_eV": {"r²SCAN": 0.12}, "in_r²SCAN": {"at_the_start": {"neighbours": {"Al": {"count": 1, "shortest_Å": 2.37, "mean_Å": 2.37}, "N": {"count": 1, "shortest_Å": 1.79, "mean_Å": 1.79}, "Ti": {"count": 4, "shortest_Å": 2.51, "mean_Å": 2.7}}, "charge_e": -0.54, "volume_Å³": 20.4, "moment_μB": 0.0, "cell's_moment_μB": 0.3, "atoms_near": "N -0.38 1.56 -0.77; Al -0.19 -1.54 -1.79; Ti -2.14 -1.02 0.82; N -0.52 -2.39 0.75; Ti 1.23 2.27 -0.05; Ti 2.57 -0.08 0.52; Al 0.05 1.29 -2.63; Al -2.06 2.13 -0.15; Ti 1.43 -2.57 0.96; N -3.08 0.51 -0.18; N 2.57 -1.64 -0.70; N 0.60 -0.50 -3.14; N -2.03 -1.61 -2.00; N 2.44 1.69 1.51; N 2.20 -1.14 2.26; N -2.18 -0.29 2.57; Al 2.36 -0.81 -2.47"}, "host_atoms_displaced_over_1_Å_at_the_start": {"Ti": 1}, "rise_in_the_cell's_pressure_on_insertion_GPa": 2.64, "estimated_change_at_a_relaxed_volume_eV": {"solution_energy": -0.18, "barrier": 0.15}, "at_the_top": {"neighbours": {"Al": {"count": 1, "shortest_Å": 2.36, "mean_Å": 2.36}, "N": {"count": 2, "shortest_Å": 2.03, "mean_Å": 2.03}, "Ti": {"count": 4, "shortest_Å": 2.36, "mean_Å": 2.63}}, "charge_e": -0.51, "volume_Å³": 19.9, "moment_μB": 0.0, "cell's_moment_μB": 0.5, "atoms_near": "N 0.55 0.77 -1.80; N -1.30 -0.75 1.38; Al -1.36 1.22 -1.49; Ti -1.12 -1.83 -0.99; Ti 0.12 -0.12 2.57; Ti -2.05 1.13 1.21; Ti 2.14 1.58 -1.25; N 1.66 1.23 2.22; N 0.67 -2.77 -1.06; N -2.25 -0.40 -2.05; N -1.22 2.93 0.72; Ti 0.18 2.54 2.36"}, "moving_most_across_the_top": "the guest", "at_the_end": {"neighbours": {"Al": {"count": 1, "shortest_Å": 2.41, "mean_Å": 2.41}, "N": {"count": 1, "shortest_Å": 1.76, "mean_Å": 1.76}, "Ti": {"count": 3, "shortest_Å": 2.42, "mean_Å": 2.47}}, "charge_e": -0.4, "volume_Å³": 21.3, "moment_μB": 0.0}, "jump_Å": 2.03, "neighbours_left_behind": 5, "other_atoms_that_moved_over_1_Å": ["Ti 1.2"], "band": [[0.0, 0.0], [0.0, 0.02], [0.1, 0.33], [0.2, 0.89], [1.2, 1.82], [1.8, 1.92], [2.0, 1.58]], "other_bands'_tops_eV": ["1.98", "2.02", "3.25 (unfinished)"], "moved_with_spin": false, "rise_in_the_cell's_pressure_from_start_to_top_GPa": -1.59}}, {"cell": 1, "solution_energy_eV": {"r²SCAN": -0.1, "PBEsol": -0.17, "RPBE": 0.12}, "barrier_eV": {"r²SCAN": 0.62, "PBEsol": 0.49, "RPBE": 0.56}, "top_over_the_element_eV": {"r²SCAN": 0.53, "PBEsol": 0.32, "RPBE": 0.67}, "end_over_start_eV": {"r²SCAN": -1.18, "PBEsol": -1.06, "RPBE": -1.13}, "log10_of_the_hop's_rate_per_s": {"100 °C": {"r²SCAN": 4.5, "PBEsol": 6.2, "RPBE": 5.4, "spread": 1.7}, "400 °C": {"r²SCAN": 8.5, "PBEsol": 9.5, "RPBE": 9.0, "spread": 1.0}}, "in_r²SCAN": {"start's_distance_from_the_void_Å": 1.4, "at_the_start": {"neighbours": {"Al": {"count": 1, "shortest_Å": 2.3, "mean_Å": 2.3}, "N": {"count": 1, "shortest_Å": 1.77, "mean_Å": 1.77}, "Ti": {"count": 3, "shortest_Å": 2.48, "mean_Å": 2.67}}, "charge_e": -0.57, "volume_Å³": 22.2, "moment_μB": 0.0, "atoms_near": "N -1.55 -0.23 -0.83; Al -0.89 -0.38 2.08; Ti -0.54 -1.78 -1.64; Ti 2.33 1.21 -0.15; N 2.72 -0.46 0.78; Ti 2.02 -2.07 -0.21; N 1.57 1.75 1.85; Al -2.34 1.44 -1.19; N 0.66 -1.11 2.78; Al -2.64 -1.56 0.04; N -2.00 -1.84 1.78; Al 0.34 1.94 -2.63; N -1.02 2.68 -1.64; Ti 0.03 -2.95 1.82; N 2.15 1.90 -2.07"}, "host_atoms_displaced_over_1_Å_at_the_start": {}, "rise_in_the_cell's_pressure_on_insertion_GPa": 1.36, "estimated_change_at_a_relaxed_volume_eV": {"solution_energy": -0.08, "barrier": 0.03}, "at_the_top": {"neighbours": {"Al": {"count": 2, "shortest_Å": 2.49, "mean_Å": 2.52}, "N": {"count": 1, "shortest_Å": 1.82, "mean_Å": 1.82}, "Ti": {"count": 3, "shortest_Å": 2.33, "mean_Å": 2.52}}, "charge_e": -0.72, "volume_Å³": 20.9, "moment_μB": 0.0, "atoms_near": "N -1.82 -0.13 0.03; Ti -0.84 -1.78 -1.24; Al -1.23 -0.33 2.14; Al 0.09 1.63 -1.95; Ti 2.22 1.26 0.19; Ti 1.73 -2.04 0.13; N 2.47 -0.44 1.12; Al -2.62 1.46 -0.72; N -1.23 2.62 -1.16; N 1.31 1.81 2.19; N 0.32 -1.04 2.99; N 1.95 1.96 -1.72; Al -2.96 -1.60 0.47; N 0.79 -3.04 -1.44; N -0.88 0.85 -3.31"}, "moving_most_across_the_top": "the guest", "at_the_end": {"neighbours": {"Al": {"count": 2, "shortest_Å": 2.43, "mean_Å": 2.45}, "Ti": {"count": 5, "shortest_Å": 2.42, "mean_Å": 2.53}}, "charge_e": -1.88, "volume_Å³": 23.7, "moment_μB": 0.0}, "jump_Å": 2.44, "neighbours_left_behind": 2, "other_atoms_that_moved_over_1_Å": [], "band": [[0.0, 0.0], [0.2, 0.25], [0.5, 0.62], [0.8, 0.45], [1.2, 0.43], [1.8, -0.42], [2.3, -1.06], [2.4, -1.15]], "other_bands'_tops_eV": ["0.62", "2.36 (unfinished)"], "proposed_paths_that_gave_no_band": 1, "moved_with_spin": false, "rise_in_the_cell's_pressure_from_start_to_top_GPa": -0.41}}, {"cell": 2, "solution_energy_eV": {"r²SCAN": 0.58, "PBEsol": 0.59, "RPBE": 0.78}, "barrier_eV": {"r²SCAN": 1.51, "PBEsol": 1.49, "RPBE": 1.26}, "top_over_the_element_eV": {"r²SCAN": 2.09, "PBEsol": 2.09, "RPBE": 2.04}, "end_over_start_eV": {"r²SCAN": 1.18, "PBEsol": 1.05, "RPBE": 0.99}, "log10_of_the_hop's_rate_per_s": {"100 °C": {"r²SCAN": -7.5, "PBEsol": -7.3, "RPBE": -4.1, "spread": 3.4}, "400 °C": {"r²SCAN": 1.8, "PBEsol": 2.0, "RPBE": 3.7, "spread": 1.9}}, "in_r²SCAN": {"start's_distance_from_the_void_Å": 1.4, "at_the_start": {"neighbours": {"Al": {"count": 1, "shortest_Å": 2.25, "mean_Å": 2.25}, "Ti": {"count": 5, "shortest_Å": 2.44, "mean_Å": 2.61}}, "charge_e": -1.76, "volume_Å³": 25.5, "moment_μB": 0.0, "atoms_near": "Al -0.88 -0.25 2.06; Ti 0.40 -2.37 -0.43; Ti 1.22 -0.23 -2.14; Ti -1.66 -0.90 -1.64; Ti 2.15 1.37 -0.20; N 2.92 -0.35 -0.73; Ti 0.15 2.50 1.75; N -2.99 0.36 -0.73; N -0.62 -0.05 -3.04; N 0.39 0.76 3.03; N -1.54 2.77 0.64; N 1.69 1.79 -2.13; N 1.55 -2.37 -1.94; N -0.96 -2.83 -1.73"}, "host_atoms_displaced_over_1_Å_at_the_start": {"N": 2}, "rise_in_the_cell's_pressure_on_insertion_GPa": 1.8, "estimated_change_at_a_relaxed_volume_eV": {"solution_energy": -0.08, "barrier": -0.19}, "at_the_top": {"neighbours": {"Al": {"count": 1, "shortest_Å": 2.19, "mean_Å": 2.19}, "Ti": {"count": 3, "shortest_Å": 2.21, "mean_Å": 2.53}}, "charge_e": -1.41, "volume_Å³": 25.3, "moment_μB": 0.0, "atoms_near": "Al -0.25 1.90 1.07; Ti 1.27 -1.56 -0.93; Ti -0.88 0.10 -2.12; N 1.57 2.13 1.16; N -0.16 -1.79 -2.32; N -2.27 1.49 -1.20; N -1.60 1.32 2.22; Ti -3.09 0.12 0.03; N 1.61 -2.58 0.73; N 0.49 -0.94 2.95; N -2.66 -1.84 -0.52; Al 0.35 -2.54 2.07; Ti 2.13 0.82 -2.47; N 0.30 1.11 -3.29; Al -1.13 -0.22 3.41"}, "moving_most_across_the_top": "the guest", "at_the_end": {"neighbours": {"Al": {"count": 1, "shortest_Å": 2.33, "mean_Å": 2.33}, "Ti": {"count": 4, "shortest_Å": 2.35, "mean_Å": 2.6}}, "charge_e": -1.56, "volume_Å³": 23.8, "moment_μB": 0.0, "cell's_moment_μB": 0.5}, "jump_Å": 2.36, "neighbours_left_behind": 3, "other_atoms_that_moved_over_1_Å": ["N 1.6", "Al 1.1"], "band": [[0.0, 0.0], [0.2, 0.44], [0.3, 0.18], [0.4, 0.63], [0.7, 1.21], [1.4, 1.59], [2.4, 1.28]], "other_bands'_tops_eV": ["2.23", "1.80 (unfinished)", "3.55 (unfinished)", "5.23 (unfinished)", "2.99 (unfinished)"], "moved_with_spin": false}}, {"cell": 2, "doubts": ["Some of these results are doubtful; see the notes after them."], "solution_energy_eV": {"r²SCAN": 1.95, "PBEsol": 1.84, "RPBE": 1.91}, "barrier_eV": {"r²SCAN": 0.96, "PBEsol": 0.91, "RPBE": 0.78}, "top_over_the_element_eV": {"r²SCAN": 2.91, "PBEsol": 2.75, "RPBE": 2.69}, "end_over_start_eV": {"r²SCAN": -1.36, "RPBE": -1.25}, "log10_of_the_hop's_rate_per_s": {"100 °C": {"r²SCAN": -0.1, "PBEsol": 0.6, "RPBE": 2.3, "spread": 2.4}, "400 °C": {"r²SCAN": 5.9, "PBEsol": 6.3, "RPBE": 7.3, "spread": 1.4}}, "in_r²SCAN": {"start's_distance_from_the_void_Å": 1.6, "at_the_start": {"neighbours": {"Al": {"count": 3, "shortest_Å": 2.27, "mean_Å": 2.47}, "N": {"count": 1, "shortest_Å": 1.73, "mean_Å": 1.73}, "Ti": {"count": 2, "shortest_Å": 2.51, "mean_Å": 2.6}}, "charge_e": -0.59, "volume_Å³": 19.3, "moment_μB": 0.0, "cell's_moment_μB": 0.6, "atoms_near": "N -1.15 0.55 1.17; Al 2.08 0.23 0.87; Al 1.04 -1.85 -1.21; Ti -1.11 -0.14 -2.25; N 2.37 -0.48 -1.05; Ti -1.79 -1.33 1.52; Al -2.50 1.01 -0.04; Al -0.28 1.51 2.46; N 1.40 1.99 1.62; N -2.81 -0.85 -0.39; N -2.10 1.64 -1.70; N -0.74 -2.05 -2.31; Al 2.06 1.06 -2.18; N 0.49 0.47 -3.17; N 2.12 -1.20 2.21; Al 1.13 3.17 0.19; N -1.11 -3.12 0.88; N 1.45 -3.14 0.05; Ti 0.63 -2.80 1.99; Ti -2.11 -2.73 -0.93"}, "host_atoms_displaced_over_1_Å_at_the_start": {"N": 1}, "rise_in_the_cell's_pressure_on_insertion_GPa": 2.09, "estimated_change_at_a_relaxed_volume_eV": {"solution_energy": -0.11, "barrier": -0.09}, "at_the_top": {"neighbours": {"Al": {"count": 3, "shortest_Å": 2.27, "mean_Å": 2.46}, "N": {"count": 1, "shortest_Å": 1.75, "mean_Å": 1.75}, "Ti": {"count": 2, "shortest_Å": 2.5, "mean_Å": 2.63}}, "charge_e": -0.63, "volume_Å³": 19.4, "moment_μB": 0.0, "cell's_moment_μB": 1.0, "atoms_near": "N -1.15 0.46 1.24; Al 2.08 0.20 0.90; Al 1.02 -1.88 -1.17; Ti -1.10 -0.15 -2.24; N 2.35 -0.50 -1.04; Al -2.49 0.99 0.00; Ti -1.96 -1.35 1.38; Al -0.28 1.48 2.49; N 1.41 1.97 1.64; N -2.84 -0.89 -0.33; N -2.12 1.61 -1.67; Al 2.06 1.04 -2.17; N -0.74 -2.08 -2.28; N 0.49 0.45 -3.14; N 2.08 -1.23 2.22; Al 1.11 3.13 0.20; N -1.07 -3.09 0.91; N 1.47 -3.17 0.06; Ti 0.75 -2.85 1.91"}, "moving_most_across_the_top": "N, 4.8 Å from the guest", "at_the_end": {"neighbours": {"Al": {"count": 1, "shortest_Å": 2.61, "mean_Å": 2.61}, "N": {"count": 1, "shortest_Å": 1.71, "mean_Å": 1.71}, "Ti": {"count": 5, "shortest_Å": 2.42, "mean_Å": 2.56}}, "charge_e": -0.29, "volume_Å³": 16.5, "moment_μB": 0.0, "cell's_moment_μB": 0.7}, "jump_Å": 3.82, "neighbours_left_behind": 5, "other_atoms_that_moved_over_1_Å": ["N 1.7", "N 1.1"], "band": [[0.0, 0.0], [0.0, 1.01], [0.0, 0.23], [0.3, 0.12], [1.1, 0.65], [2.1, 0.5], [2.5, 0.49], [3.3, -1.07], [3.9, -2.2], [3.9, -1.42], [3.8, -1.29]], "band's_warnings": ["neb_end_point"], "other_bands'_tops_eV": ["1.65", "1.70", "1.20 (unfinished)", "1.75 (unfinished)", "2.00 (unfinished)"], "moved_with_spin": false, "rise_in_the_cell's_pressure_from_start_to_top_GPa": 0.75}, "notes_on_the_results": {"doubts": ["The motion across the top is chiefly that of other atoms, so the barrier of the hopping atom's own step may differ.", "Between its ends the band dips 0.9 eV below both, so the barrier isn't that of leaving the lowest state on the way."]}}, {"cell": 3, "took_the_site_of_a_host_atom": "N", "solution_energy_eV": {"r²SCAN": -1.65, "PBEsol": -1.44, "RPBE": -1.27}, "barrier_eV": {"r²SCAN": 2.86, "PBEsol": 2.17, "RPBE": 2.51}, "top_over_the_element_eV": {"r²SCAN": 1.21, "PBEsol": 0.73, "RPBE": 1.24}, "end_over_start_eV": {"r²SCAN": 2.35, "PBEsol": 1.69, "RPBE": 2.05}, "log10_of_the_hop's_rate_per_s": {"100 °C": {"r²SCAN": -25.7, "PBEsol": -16.4, "RPBE": -21.0, "spread": 9.3}, "400 °C": {"r²SCAN": -8.2, "PBEsol": -3.1, "RPBE": -5.6, "spread": 5.1}}, "in_r²SCAN": {"start's_distance_from_the_void_Å": 2.0, "at_the_start": {"neighbours": {"Al": {"count": 1, "shortest_Å": 2.32, "mean_Å": 2.32}, "Ti": {"count": 5, "shortest_Å": 2.46, "mean_Å": 2.69}}, "charge_e": -1.79, "volume_Å³": 27.1, "moment_μB": 0.0, "cell's_moment_μB": 1.8, "atoms_near": "Al 0.82 1.27 -1.76; Ti -0.69 1.50 1.82; Ti -2.57 -0.78 0.11; Ti 2.33 -0.01 1.34; Ti -1.92 1.63 -1.05; Ti 0.14 -1.02 2.69; N -2.56 1.26 1.03; N 1.68 -1.95 1.86; N -2.64 -0.26 -1.75; N 1.17 0.75 2.87; N -1.85 -2.59 -0.37; N -0.57 1.33 -3.00; N 3.24 -0.85 -0.36; N -1.52 -0.11 3.07; Ti 2.25 -2.68 0.18; Al 2.58 -1.22 -2.06; N 1.41 -2.68 -1.83; N 2.13 0.41 -2.80; Ti 1.71 3.11 0.54; N 1.62 2.87 -1.43"}, "host_atoms_displaced_over_1_Å_at_the_start": {"N": 2}, "rise_in_the_cell's_pressure_on_insertion_GPa": 1.6, "estimated_change_at_a_relaxed_volume_eV": {"solution_energy": -0.07, "barrier": -0.01}, "at_the_top": {"neighbours": {"Ti": {"count": 4, "shortest_Å": 2.33, "mean_Å": 2.51}}, "charge_e": -0.82, "volume_Å³": 22.8, "moment_μB": 0.0, "cell's_moment_μB": 1.2, "atoms_near": "N -0.39 0.96 1.98; Ti 1.40 0.04 1.86; Ti -1.98 0.34 -1.18; Ti 0.31 2.45 0.44; N -1.16 -1.49 -1.74; Ti -2.28 0.74 1.58; N 2.68 -0.85 0.66; N -1.62 2.44 -0.32; Al -2.24 -2.21 -0.44; N 0.58 -1.62 2.79; Ti 0.47 -2.46 -2.13; N 2.15 1.95 1.63; N -3.25 -0.70 0.21; Ti 1.72 -2.63 1.27; Ti 3.30 1.07 0.16"}, "moving_most_across_the_top": "the guest", "at_the_end": {"neighbours": {"N": {"count": 1, "shortest_Å": 1.78, "mean_Å": 1.78}, "Ti": {"count": 4, "shortest_Å": 2.31, "mean_Å": 2.46}}, "charge_e": -0.23, "volume_Å³": 19.9, "moment_μB": 0.0, "cell's_moment_μB": 1.4}, "jump_Å": 2.27, "neighbours_left_behind": 3, "other_atoms_that_moved_over_1_Å": [], "band": [[0.0, 0.0], [0.0, 0.04], [0.0, 0.04], [0.2, 0.17], [0.7, 0.71], [1.2, 1.4], [1.6, 2.19], [1.9, 2.85], [2.3, 2.35]], "other_bands'_tops_eV": ["2.85", "3.70 (unfinished)", "4.92 (unfinished)"], "moved_with_spin": false, "rise_in_the_cell's_pressure_from_start_to_top_GPa": 0.14}}, {"cell": 3, "took_the_site_of_a_host_atom": "N", "doubts": ["Some of these results are doubtful; see the notes after them."], "solution_energy_eV": {"r²SCAN": -1.15, "PBEsol": -1.21, "RPBE": -0.83}, "barrier_eV": {"r²SCAN": 1.35, "PBEsol": 1.1, "RPBE": 1.11}, "top_over_the_element_eV": {"r²SCAN": 0.2, "PBEsol": -0.11, "RPBE": 0.29}, "end_over_start_eV": {"r²SCAN": 0.51, "PBEsol": 0.34, "RPBE": 0.45}, "log10_of_the_hop's_rate_per_s": {"100 °C": {"r²SCAN": -5.3, "PBEsol": -2.0, "RPBE": -2.2, "spread": 3.3}, "400 °C": {"r²SCAN": 3.1, "PBEsol": 4.9, "RPBE": 4.8, "spread": 1.8}}, "host_settled_by_eV": {"r²SCAN": 0.26}, "in_r²SCAN": {"start's_distance_from_the_void_Å": 4.1, "at_the_start": {"neighbours": {"Al": {"count": 1, "shortest_Å": 2.5, "mean_Å": 2.5}, "Ti": {"count": 6, "shortest_Å": 2.48, "mean_Å": 2.71}}, "charge_e": -1.69, "volume_Å³": 25.3, "moment_μB": 0.0, "cell's_moment_μB": 1.2, "atoms_near": "Ti -1.89 -1.50 -0.58; Al -1.51 -0.43 1.95; Ti -2.23 1.29 0.00; Ti -1.22 0.73 -2.33; N -0.84 2.39 -1.01; Ti 0.82 -1.91 -1.86; Ti 0.09 -2.44 1.40; Ti 0.15 2.79 0.67; Al 1.68 0.82 -2.19; N -1.01 -1.34 -2.39; N 0.24 -0.82 2.80; N 2.53 -0.73 -1.66; N 1.33 -2.86 -0.19; N 0.53 2.26 2.54; N -3.32 0.01 -1.03"}, "host_atoms_displaced_over_1_Å_at_the_start": {"N": 2, "Ti": 2}, "rise_in_the_cell's_pressure_on_insertion_GPa": 0.47, "estimated_change_at_a_relaxed_volume_eV": {"solution_energy": -0.01, "barrier": -0.01}, "at_the_top": {"neighbours": {"Al": {"count": 1, "shortest_Å": 2.37, "mean_Å": 2.37}, "Ti": {"count": 5, "shortest_Å": 2.43, "mean_Å": 2.56}}, "charge_e": -1.72, "volume_Å³": 26.0, "moment_μB": 0.0, "cell's_moment_μB": 1.0, "atoms_near": "Al -1.18 -0.17 2.04; Ti 0.58 -1.98 1.29; Ti -1.89 1.55 -0.01; Ti 1.21 -1.55 -1.69; Ti -1.89 -1.29 -1.25; N -0.47 -0.77 -2.54; Ti -0.61 1.26 -2.33; N -0.48 2.77 -0.91; N 0.64 -0.49 2.88; N 1.90 -2.57 -0.07; N -3.11 0.24 -0.85; N 2.96 -0.41 -1.46; Ti 0.48 3.34 0.67"}, "moving_most_across_the_top": "N, 5.0 Å from the guest", "at_the_end": {"neighbours": {"Al": {"count": 1, "shortest_Å": 2.46, "mean_Å": 2.46}, "Ti": {"count": 6, "shortest_Å": 2.43, "mean_Å": 2.57}}, "charge_e": -1.74, "volume_Å³": 23.5, "moment_μB": 0.0, "cell's_moment_μB": 1.0}, "jump_Å": 2.82, "neighbours_left_behind": 3, "other_atoms_that_moved_over_1_Å": ["N 1.8", "Ti 1.1", "Al 1.0"], "band": [[0.0, 0.0], [0.1, 0.16], [0.3, 0.76], [0.5, 1.23], [0.5], [0.6, 1.4], [0.9, 1.28], [1.7, 1.14], [2.1, 1.01], [2.7, 0.56], [2.8, 0.62]], "band's_warnings": ["neb_end_point"], "other_bands'_tops_eV": ["2.16 (unfinished)", "2.18 (unfinished)", "2.77 (unfinished)"], "moved_with_spin": false, "rise_in_the_cell's_pressure_from_start_to_top_GPa": 0.23}, "notes_on_the_results": {"doubts": ["The motion across the top is chiefly that of other atoms, so the barrier of the hopping atom's own step may differ."]}}], "run_times": ["a search for paths on the learned potential PET-MAD-S 1.6 (121 atoms): 5,776 s on 16 vCPUs (AMD EPYC).", "r²SCAN relaxations and elastic bands in our DFT code, for a guest in a void, 13 runs (121 atoms): 24 to 108 s each on one H100.", "searches for saddles and their ends with a learned potential, and not DFT, 6 runs (121 atoms): 55 to 99 s each on one shared H100.", "searches for lower electronic states, and single points in r²SCAN, PBEsol and RPBE, in our DFT code, 8 runs (120 to 121 atoms): 42 to 276 s each on one H100.", "a search for paths on the learned potential PET-MAD-S 1.6 (121 atoms): 1,379 s on 4 vCPUs (Intel Xeon).", "r²SCAN relaxation of an element's crystal in our DFT code (4 atoms): 27 s on 8 vCPUs (AMD EPYC).", "PBEsol relaxation of an element's crystal in our DFT code (4 atoms): 21 s on 8 vCPUs (AMD EPYC).", "RPBE relaxation of an element's crystal in our DFT code (4 atoms): 36 s on 8 vCPUs (AMD EPYC).", "searches for lower electronic states, and single points in r²SCAN, PBEsol and RPBE, in our DFT code, 2 runs (120 atoms): 34 to 71 s each on one H200."]}